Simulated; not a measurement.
{"formula": "KDyMo2O8", "space_group": "Pbcn", "property": "electric field gradients and quadrupole couplings", "method": {"name": "r²SCAN", "program": "our DFT code", "known_error": "In our tests on 74 crystals, 83 quadrupole couplings of various elements lay typically 10% from the measured ones, and within 25% four times in five, though small ones can be far off."}, "notes": ["The gradients are for atoms at rest. Vzz is the tensor's principal value of largest size. A coupling is the size of eQVzz/h, for the isotope's tabulated quadrupole moment Q (Stone, IAEA, INDC(NDS)-0833, 2021). A site's number counts its element's sites in the structure's order.", "Any hyperfine field from the 4f moments of Dy is left out.", "The remaining notes are on the crystal's structure and ground state.", "Dy is calculated as trivalent, with its 4f electrons held in the core, so their moment and levels are left out. Its PAW file is pslibrary's, regenerated with an added f projector that was set by agreement with VASP.", "The gap in r²SCAN is usually too narrow, but the 4f levels that are left out, above all Pr's and Tb's, can really lie inside a wide gap, and make the real one narrower still."], "values": {"sites": {"K": {"Vzz_1e21_V_per_m2": 1.39, "asymmetry": 0.47, "Vzz_axis": "at 65° to its shortest bond (to O)", "isotope": "39K", "quadrupole_coupling_size_MHz": 2.03, "highest_NQR_line_MHz": 1.05}, "Dy": {"Vzz_1e21_V_per_m2": null}, "Mo": {"Vzz_1e21_V_per_m2": -8.69, "asymmetry": 0.41, "isotope": "95Mo", "quadrupole_coupling_size_MHz": 4.62, "highest_NQR_line_MHz": 1.34}, "O1": {"Vzz_1e21_V_per_m2": 0.75, "asymmetry": 0.78, "isotope": "17O", "quadrupole_coupling_size_MHz": 0.467, "highest_NQR_line_MHz": 0.128}, "O2": {"Vzz_1e21_V_per_m2": 2.52, "asymmetry": 0.79, "isotope": "17O", "quadrupole_coupling_size_MHz": 1.56, "highest_NQR_line_MHz": 0.427}, "O3": {"Vzz_1e21_V_per_m2": 3.03, "asymmetry": 0.59, "isotope": "17O", "quadrupole_coupling_size_MHz": 1.88, "highest_NQR_line_MHz": 0.531}, "O4": {"Vzz_1e21_V_per_m2": 3.23, "asymmetry": 0.62, "isotope": "17O", "quadrupole_coupling_size_MHz": 2.0, "highest_NQR_line_MHz": 0.564}}}, "structure": {"cell": {"a": 5.066, "b": 18.485, "c": 7.926}, "sites": [["K", "4c", 0, 0.2263, 0.25], ["Dy", "4c", 0, 0.9957, 0.25], ["Mo", "8d", 0.0204, 0.3992, 0.511], ["O", "8d", 0.107, 0.3128, 0.9829], ["O", "8d", 0.2315, 0.4023, 0.3337], ["O", "8d", 0.2408, 0.4069, 0.6861], ["O", "8d", 0.2506, 0.4654, 0.0029]], "relaxed_in": "r²SCAN", "starting_structure": "a measured one from the Crystallography Open Database"}, "ground_state": {"method": "r²SCAN", "program": "our DFT code", "energy_above_hull_meV_per_atom": 0, "magnetic_order_without_4f_moments": "none"}, "notes_on_the_results": {"notes": ["In 10²¹ V/m², Vzz comes out as −11.7 (asymmetry 0.58) at Dy. That isn't given as a value, since the 4f electrons are frozen as a round shell, which leaves out their own gradient."]}, "run_times": {"this_property": ["Our DFT code, r²SCAN single point with electric field gradients (48 atoms, 48 k-points): 33 s on 16 vCPUs (AMD EPYC)."]}}